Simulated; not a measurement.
{"formula": "MgMo2O7", "space_group": "P2_1/c", "property": "band gap", "method": {"name": "HSE06, without phonons or spin–orbit coupling, but for the values that name the coupling", "program": "dft", "known_error": "In our tests on 35 oxides of early transition metals to which it gave over 4 eV, HSE06's gap was always wider than the measured one, mostly an edge of absorption, by 1.0 eV on average."}, "notes": ["HSE06's band edges were sought on its k-mesh, at points where the ground state's bands lie at or near their edges, and where its own levels pointed to a narrower gap. So a place that symmetry doesn't fix is usually taken from those bands, and is only rough.", "Coordinates of k are in the reciprocal axes of the conventional cell."], "values": {"band_gap_eV": 5.11, "gap_type": "direct", "valence_top_at": "near k = (0.5, 0.26, −0.01)", "conduction_bottom_at": "near k = (0.5, 0.26, −0.01)", "least_direct_gap_eV": 5.11, "band_gap_with_spin_orbit_eV": 5.11}, "structure": {"cell": {"a": 8.139, "b": 5.707, "c": 15.036, "beta": 114.98}, "sites": [["Mg", "4e", 0.0145, 0.1273, 0.4101], ["Mo", "4e", 0.2468, 0.6262, 0.3633], ["Mo", "4e", 0.2915, 0.134, 0.1276], ["O", "4e", 0.1103, 0.6134, 0.2388], ["O", "4e", 0.1391, 0.1342, 0.565], ["O", "4e", 0.1769, 0.6303, 0.5966], ["O", "4e", 0.1945, 0.1085, 0.9217], ["O", "4e", 0.1975, 0.619, 0.9089], ["O", "4e", 0.3533, 0.1753, 0.2495], ["O", "4e", 0.4928, 0.6274, 0.3908]], "relaxed_in": "r²SCAN", "starting_structure": "a measured one from the Crystallography Open Database"}, "ground_state": {"method": "r²SCAN", "program": "dft", "energy_above_hull_meV_per_atom": 6, "band_gap_eV": 4.05, "magnetic_order": "none"}, "notes_on_the_results": {"notes": ["The valence bands are as high at the zone-boundary point k = (0.5, 0, 0), to within 0.01 eV.", "Spin–orbit coupling doesn't change the gap in r²SCAN on this structure, and so is taken not to change HSE06's."]}, "run_times": {"this_property": ["HSE06 single point with band energies (40 atoms, 12 k-points, bands at 4 k-points): 11 min on 16 vCPUs (Intel Xeon).", "r²SCAN+SOC single point with band energies (40 atoms, 18 k-points, with a search for the band edges): 51 min on 16 vCPUs (AMD EPYC).", "Together these used 17 vCPU-hours.", "Of these, the runs added for a study of the band edges with spin–orbit coupling used 14 vCPU-hours."]}}